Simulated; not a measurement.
{"formula": "ZrGe", "space_group": "Pnma", "property": "surface energy and work function", "of": {"face": "(0 0 1)", "termination": "Zr, with Ge at 0.12 Å beneath it as cut"}, "method": {"name": "r²SCAN on a slab", "program": "dft", "known_error": "In our r²SCAN tests, work functions were 0.2 eV too low on average and up to 0.7 (37 faces of 16 crystals), and five elements' mean surface energies within 21% of measurement; compounds' are untested."}, "notes": ["The surface stress is rough: in our test on one face of a metal, it went from 0.8 to 1.9 N/m with the mesh and the thickness.", "The cut breaks 21.6 Zr–Ge (2.75 to 3.05 Å), 21.6 Zr–Zr (3.49 Å) and 7.2 Ge–Ge (2.65 Å) bonds per nm², for the two new faces together.", "The slab is bare and stoichiometric. A learned potential (PET-OMat) chose its cut and starting positions, from which r²SCAN relaxed it. A reconstruction may have been missed, and no other thickness was tried."], "values": {"surface_energy_J_per_m2": 1.41, "work_function_eV": 3.77, "tensile_surface_stress_averaged_over_directions_N_per_m": 1.1, "outer_atoms_move_out_from_slab_middle_A": {"Zr": -0.19}}, "structure": {"cell": {"a": 7.102, "b": 3.916, "c": 5.408}, "sites": [["Zr", "4c", 0.1773, 0.25, 0.1314], ["Ge", "4c", 0.0476, 0.25, 0.6532]], "relaxed_in": "r²SCAN", "starting_structure": "a calculated one from the Materials Project", "slab": {"atoms": 24, "thickness_A": 16.2, "surface_cell": {"a": 3.92, "b": 7.1, "gamma": 90.0}}}, "ground_state": {"method": "r²SCAN", "program": "dft", "energy_above_hull_meV_per_atom": 0, "magnetic_order": "none"}, "run_times": {"this_property": ["The learned potential PET-OMat, first guess at the structure, which DFT may not use (8 atoms): 9 s on 4 vCPUs (Intel Xeon).", "The learned potential PET-OMat, screening and relaxations of candidate slabs, 3 runs (at most 112 atoms): from 26 s (1 face) to 1.8 min (14 faces) on 16 vCPUs, summing to 2.7 min.", "r²SCAN relaxation in a fixed cell, 4 runs (cell with vacuum): from 1.8 min (16 atoms, 70 k-points, 5 steps) to 4.7 min (32 atoms, 28 k-points, 5 steps) on 16 vCPUs (Intel Xeon), summing to 13 min.", "r²SCAN single point, 7 runs: from 16 s (8 atoms, 1,400 k-points) to 83 s (32 atoms, 60 k-points, cell with vacuum) on 16 vCPUs, summing to 4.3 min.", "Together these used 5.4 vCPU-hours.", "These runs were for 4 cuts of its faces together."]}}